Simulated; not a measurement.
{"material": "amorphous Si₉₀B₁₀ oxynitride with 5% N", "nominal_atomic_percent": {"B": 3.45, "N": 3.28, "O": 62.27, "Si": 31.01}, "how_its_cells_were_made": "The learned potential PET-MAD-S 1.6 cooled 6 melts of about 100 atoms (starting temperature 4400 to 4500 K) at 120 K/ps, with its pressure corrected to DFT's, to 45% of their starting temperature, and then to 300 K in a few ps. VASP, in r²SCAN+rVV10 without spin, then relaxed each glass's atoms and volume at 0 K. Springs kept the hot anions from pairing. So fast a quench leaves more disorder than a real glass has, and the composition may really crystallise or unmix.", "cell": "Number 3 of 6. One cell's values scatter about the glass's.", "atoms_in_the_cell": {"B": 3, "N": 3, "O": 62, "Si": 31}, "structure": {"method": "A learned potential's quench, last relaxed in r²SCAN+rVV10 by our DFT code.", "cubic_cell_side_angstrom": 11.337, "positions_angstrom": {"B": [[9.95, 1.75, 10.77], [8.19, 9.53, 1.43], [8.25, 0.42, 10.07]], "N": [[2.2, 10.04, 9.82], [6.99, 4.42, 3.71], [2.13, 5.99, 1.11]], "O": [[2.98, 10.08, 6.95], [3.26, 6.06, 7.42], [10.7, 1.18, 0.43], [2.13, 7.81, 5.69], [9.04, 10.47, 0.94], [3.26, 0.91, 8.38], [9.82, 0.05, 6.15], [3.17, 9.83, 4.18], [11.11, 7.27, 2.33], [9.17, 6.59, 7.02], [7.24, 2.7, 5.86], [7.13, 6.47, 10.64], [6.62, 1.69, 3.54], [10.51, 2.43, 9.73], [7.02, 11.19, 10.08], [7.8, 7.15, 4.6], [3.97, 4.26, 0.12], [10.97, 2.09, 7.13], [8.41, 2.22, 8.1], [3.51, 7.96, 11.05], [10.87, 9.18, 9.16], [8.26, 8.68, 9.66], [0.83, 11.23, 7.73], [0.97, 7.75, 10.74], [5.28, 2.51, 1.46], [4.9, 3.22, 4.82], [1.97, 0.44, 2.87], [6.43, 3.91, 10.7], [8.44, 8.92, 2.64], [5.1, 5.63, 9.18], [4.64, 2.0, 10.3], [2.41, 3.42, 4.38], [0.2, 2.31, 3.38], [0.71, 4.97, 3.22], [9.25, 11.15, 9.33], [7.03, 9.27, 0.74], [7.26, 0.24, 6.87], [9.49, 5.41, 4.64], [4.46, 8.11, 5.93], [10.04, 4.31, 7.95], [8.82, 9.43, 7.36], [7.54, 5.02, 8.5], [0.17, 10.05, 0.32], [4.83, 10.24, 10.84], [3.76, 5.67, 4.98], [3.56, 3.59, 8.49], [2.03, 3.35, 1.74], [10.72, 5.38, 0.93], [5.68, 2.06, 7.91], [3.04, 9.95, 1.37], [6.48, 0.3, 1.23], [8.53, 6.15, 2.27], [4.51, 0.3, 2.85], [9.9, 8.19, 4.91], [2.52, 5.78, 9.8], [9.29, 7.68, 0.4], [7.89, 9.92, 4.98], [9.51, 6.35, 9.55], [0.73, 0.48, 5.15], [10.82, 11.18, 2.73], [4.01, 4.7, 2.7], [8.58, 1.52, 10.78]], "Si": [[7.11, 1.84, 7.19], [4.27, 2.13, 8.72], [6.49, 3.06, 4.46], [2.36, 10.89, 8.24], [0.63, 5.91, 1.91], [1.3, 3.46, 3.2], [3.6, 5.21, 8.74], [3.19, 10.73, 2.81], [6.3, 10.57, 0.04], [2.31, 6.86, 10.98], [3.81, 4.25, 4.24], [8.11, 5.52, 3.69], [3.07, 4.57, 1.4], [0.68, 9.29, 10.31], [3.42, 6.81, 6.02], [10.54, 11.06, 1.13], [11.28, 0.61, 6.56], [8.49, 8.67, 4.19], [5.72, 1.21, 2.3], [0.56, 0.74, 3.56], [8.49, 7.29, 10.4], [6.53, 5.24, 9.77], [9.33, 9.59, 8.88], [9.83, 6.64, 1.49], [5.14, 3.14, 11.33], [3.38, 9.59, 11.12], [9.06, 5.53, 8.25], [3.16, 9.12, 5.65], [8.43, 10.62, 6.35], [9.3, 6.78, 5.46], [9.96, 2.72, 8.22]]}}, "density": {"method": "The volume that VASP's r²SCAN+rVV10 gave after the learned potential's quench.", "known_error": "It was 4% from the measured density (root mean square) in 45 oxide glasses and dense films.", "g_per_cm3": 2.21}, "thermal_conductivity": {"method": "Calculated by the harmonic theory of Allen and Feldman, in r²SCAN+rVV10 without spin, by our plane-wave PAW DFT code. That relaxed the cell's atoms again at its volume, to 0.003 eV/Å, and found its force constants by perturbation theory, at 500 eV and Γ. They were interpolated to 4×4×4 wavevectors, with the long-ranged forces of the Born charges. A mode's diffusivity sums its couplings to the others by the heat flux, and we gave that sum's delta function a Gaussian's standard deviation of 1.6 meV, which is four spacings of the lower half of the modes. The modes have Bose–Einstein statistics, and the structure is frozen at every temperature. Anharmonicity, the long free paths of sound waves, any electrons' heat and a film's interfaces are left out.", "known_error": "It usually reads low, and it failed its check on films. For about 55 bulk oxide glasses at room temperature, it gave a median 0.8 of the measured value, and 0.65 to 1.1 for eight in ten. About a quarter of those were measured as diffusivities, which we multiplied by our own heat capacities. For 19 oxide and nitride films the median was 0.8 too, but that range was 0.5 to 1.6, and it predicted the changes between one laboratory's films no better than assuming none. In–Zn and In–Ga–Zn oxides read 0.45 to 0.75, and no oxide of Hf or Zr could be checked. Other temperatures are nearly unchecked, and the cold values can be much lower still, as Si₃N₄'s was at 100 K.", "at_300_k_w_per_m_k": 0.938, "along_x_y_and_z_at_300_k_w_per_m_k": [0.77, 0.954, 1.09], "by_temperature_w_per_m_k": {"100 K": 0.454, "150 K": 0.643, "200 K": 0.774, "250 K": 0.868, "300 K": 0.938, "400 K": 1.03, "500 K": 1.09, "600 K": 1.13}}, "dielectric_response": {"method": "Perturbation theory in r²SCAN+rVV10 by our DFT code, on a shifted 2×2×2 mesh, with the ions' part from the harmonic modes at Γ. One soft mode can dominate that part in a cell.", "known_error": "These weren't themselves checked against measurements. In 356 oxide cells both constants were a median 2% above those of a method in VASP, whose static constant erred by about 25% against measured oxides. That one was 1.6 to 1.8 times too high for five of nine films with much La or Zr, and only 0.4 to 0.6 of the four highest measured constants, those of Nb₂O₅, SrTa₂O₆, LaLuO₃ and a bismuth borate.", "electronic_dielectric_constant": 2.2, "static_dielectric_constant": 3.87, "mean_born_charges_e": {"B": 2.22, "N": -1.9, "O": -1.6, "Si": 3.17}}, "run_times": ["r²SCAN+rVV10 relaxation, perturbation theory with a field and Allen–Feldman sums in our DFT code (99 atoms): 455 s on 16 vCPUs (AMD EPYC)."]}